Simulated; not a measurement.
{"formula": "InGa7As8", "space_group": "F-43m", "property": "core-level binding energy in X-ray photoemission", "of": {"line": "In 3d5/2"}, "method": {"name": "HSE06 without the valence electrons' spin–orbit coupling, with a core electron taken out of one atom in a supercell of 64 atoms, and the valence electrons relaxed (ΔSCF)", "program": "dft", "known_error": "In our tests without moments, this calculation in HSE06 put 15 measured lines of elements past Ti too low by 0.4 to 2.8 eV, so only differences between one element's crystals should be set against measurements."}, "notes": ["The hole leaves the supercell charged. The DFT code adds 0.15 eV for its periodic images, with the electrons' permittivity of 12.0 that it gives in r²SCAN.", "Counted from the valence band's top, an energy tells as much of that top as of the atom's charge, and a spectrum that is counted from the Fermi level would lie higher.", "The energies are the calculation's own, with no measured line to set their scale. In the supercell, the DFT code's search for a lower state of the electrons was off. Satellites, vibrations and surfaces are left out."], "values": {"binding_energy_from_the_valence_band_top_eV": 441.16, "counted_from": "the valence band's top"}, "structure": {"cell": {"a": 11.448}, "sites": [["In", "4a", 0, 0, 0], ["Ga", "4b", 0.5, 0.5, 0.5], ["Ga", "24g", 0.0001, 0.25, 0.25], ["As", "16e", 0.1298, 0.1298, 0.1298], ["As", "16e", 0.625, 0.625, 0.625]], "relaxed_in": "r²SCAN", "starting_structure": "an ordered model of a disordered alloy, made by putting other elements into a structure from the Materials Project or the Crystallography Open Database and relaxing it with the learned potential PET-OMat"}, "ground_state": {"method": "r²SCAN", "program": "dft", "energy_above_hull_meV_per_atom": 14, "magnetic_order": "none"}, "notes_on_the_results": {"notes": ["The same calculation in plain r²SCAN gives 443.73 eV. Part of that difference is the core's own, and alike in all of the element's crystals.", "The remaining notes are on the crystal's structure and ground state.", "At its size, the gap in r²SCAN is typically 20 to 40% too narrow, by our tests, and can be under half the real one."]}, "run_times": {"this_property": ["HSE06 single point (16 atoms, 32 k-points): 37 s on 16 vCPUs (AMD EPYC).", "r²SCAN DFPT permittivity and Born charges with their ground state (16 atoms, 5×5×5 k-mesh, further k-points of its own for the field's response): 63 s on 16 vCPUs (AMD EPYC).", "pydefect, image-charge correction: 2 s on 4 vCPUs (Intel Xeon).", "HSE06 ΔSCF core-level binding energy from a ground state and a spin-polarised core-hole run (64 atoms, 2×2×2 k-mesh): 50 min on 32 vCPUs (Intel Xeon).", "r²SCAN single point (16 atoms, 32 k-points): 10 s on 4 vCPUs (AMD EPYC).", "r²SCAN ΔSCF core-level binding energy from a ground state and a spin-polarised core-hole run (64 atoms, 2×2×2 k-mesh): 1.8 min on 16 vCPUs (AMD EPYC).", "Together these used 28 vCPU-hours."]}}